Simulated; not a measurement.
{"step": "chain-C6* → CCCC* + C2*", "abbreviations": {"chain-C6": "a chain of bare carbon atoms, C6"}, "face": "RhAl(110)", "about": "Part of a survey of atoms and small clusters of C, B, Si and P, some with N or O, which a precursor or co-reactant might leave in the thermal atomic layer deposition of RhAl on itself. The slab was cut from the crystal at rev-vdW-DF2's lattice (a = 2.990 Å), and is 6.4 Å thick, with its lowest 50% of atoms held and Al and Rh outermost. In rev-vdW-DF2 it had the lowest surface energy of 8 endings of 5 low-index faces that aren't polar, each in its smallest cell, at chemical potentials midway between those of the film's equilibria with its two neighbouring solids. In rev-vdW-DF2's tests of this slab with Cl, CO and an adatom, a finer k-mesh than the energies' moved an energy of adsorption by up to 0.04 eV (2.3%), a wider cell (where the site was the same) by 0.009 eV (0.5%), and more held layers by 0.06 eV (3.7%), where the percentages are of those energies' mean size.", "method": "Plane-wave PAW DFT in our DFT code. rev-vdW-DF2 made the structures and vibrations, from starts that learned potentials proposed, and r²SCAN+rVV10, optB88-vdW and RPBE are single points on those structures. optB88-vdW is close kin to rev-vdW-DF2, so their agreement shows little, and RPBE has no dispersion, so it binds large fragments too weakly. A star marks what is adsorbed. Each fragment is alone in its cell on a clean face, where a film that grows is crowded and rough. Energies are electronic, with no zero-point energy unless they say so. The slab is Al32Rh32, with its lowest 32 atoms held, in a cell of 1.01 nm² by 22.5 Å, with a dipole correction. Its k-mesh is 2×2 shifted for structures and 3×3 for energies, which are extrapolated from a Gaussian smearing of 0.2 eV. Each energy had a search for lower electronic states. rev-vdW-DF2's also tested for a magnet, and the other methods have spin only where it found one. Wavenumbers are with the slab held still, so by the reduced mass the stretch of a bond to one of its atoms is too low, by up to about half where that atom is much the lighter. Reactants and products are each at their lowest found, and apart, from runs that aren't among those timed here. Atoms count as bonded within 1.22 times the sum of their covalent radii plus 0.1 Å, and hollows of different stacking aren't told apart.", "search": "The learned potential PET-MAD began 18 scans and 40 guesses with the bonds half made, and refined the lowest, which it also tried at 24 other places. Another learned potential climbed from 32 copies of the lowest tops. DFT tried 4 of the lowest paths, and a lower one may exist. Moves between sites and conformers are taken to be faster than the step. One calculator jumped between all these structures, which is the likely cause of any warning on its trajectory's energy.", "known_errors": ["Against 15 barriers of small molecules on Ru, Rh, Ir and NiAl, derived from measurements (three are those of functionals that match molecular beams, one of them RPBE), the mean absolute error was 0.41 eV (46% of the mean size) in rev-vdW-DF2, 0.50 (55%) in r²SCAN+rVV10, 0.35 (39%) in optB88-vdW and 0.16 (18%) in RPBE. On average rev-vdW-DF2 put the 7 from the gas 0.56 eV (77%) too low, the 5 splittings on the surface 0.29 eV (31%) too low and the 3 recombinations 0.28 eV (22%) too high. In rev-vdW-DF2, 29 differences between them of over 0.2 eV (0.87 on average) were 58% off, and 86% had the right sign. So rev-vdW-DF2 missed our pass mark (0.2 eV and 25%, with differences under 50% off and 85% right in sign). RPBE met it. Trends between faces are barely tested. No measured case had a halogen, a precursor or a large ligand, or was on Mo or a silicide.", "No measured case had B, Si, P, a bare cluster or a C–C scission, and the error in an energy of formation grows with each atom.", "A random 162 steps were searched again on PET-MAD alone, about three times as hard and from another seed. In rev-vdW-DF2 its top was over 0.1 eV lower (about 14% of a typical barrier) in 24, and that much higher in 11. Only 10 of the lower ones were converged saddles that lead to the products, and those were at most 0.5 eV lower.", "As a test of the program alone, VASP made r²SCAN+rVV10 single points on the same structures for 1099 steps of smaller fragments without spin. Its barriers differed from our DFT code's by a mean 0.004 eV (0.6% of their mean size), and by at most 0.03."], "outcome": "The top is a saddle that was converged on DFT's forces, with a negative curvature along its mode. DFT relaxations from its two sides gave the structures before and after it. Those could stop at 0.05 eV/Å, so either may be a shelf and no true minimum.", "top_above_the_reactants_eV": {"rev-vdW-DF2": 1.77, "r²SCAN+rVV10": 1.81, "optB88-vdW": 1.87, "RPBE": 1.87, "range": "0.10 eV, 5% of their mean size (0.10 eV without RPBE)"}, "reaction_energy_eV": {"rev-vdW-DF2": 0.27, "r²SCAN+rVV10": 0.08, "optB88-vdW": 0.4, "RPBE": 0.39, "range": "0.32 eV, 112% of their mean size (0.32 eV without RPBE)", "signs": "agree"}, "rates": {"about": "By transition-state theory, at kT/h over the highest in free energy of the top and the two sides, with no tunnelling, diffusion or count of equivalent paths. Where two fragments meet, a constant is per site, and is to be multiplied by both coverages. The adsorbate's atoms vibrate harmonically on a rigid slab, with imaginary modes and those under 50 cm⁻¹ raised to that, which understates the entropy of what is loosely bound.", "°C": [200, 300, 400], "forward": {"rev-vdW-DF2_zero_point_change_to_the_top_eV": -0.06, "rev-vdW-DF2_prefactor_over_the_top_at_300_°C_per_s": "1.4e+12", "log10_rate_constant_per_s": {"rev-vdW-DF2": [-6.1, -2.9, -0.6], "r²SCAN+rVV10": [-6.5, -3.2, -0.9], "optB88-vdW": [-7.2, -3.8, -1.4], "RPBE": [-7.2, -3.8, -1.4], "range": [1.1, 0.9, 0.8], "range_without_RPBE": [1.1, 0.9, 0.8]}}, "backward": {"rev-vdW-DF2_zero_point_change_to_the_top_eV": -0.04, "rev-vdW-DF2_prefactor_over_the_top_at_300_°C_per_s": "1.8e+13", "log10_rate_constant_per_s": {"rev-vdW-DF2": [-2.3, 0.4, 2.4], "r²SCAN+rVV10": [-4.7, -1.5, 0.7], "optB88-vdW": [-2.0, 0.7, 2.6], "RPBE": [-2.1, 0.6, 2.6], "range": [2.7, 2.2, 1.9], "range_without_RPBE": [2.7, 2.2, 1.9]}}}, "in_rev-vdW-DF2": {"apart": {"chain-C6*": "C to 1 Al and 2 Rh (×2); C to 2 Rh (×2)", "C2*": "C to 2 Al and 1 Rh (×2)", "CCCC*": "C to 1 Al and 2 Rh (×2); C to 1 Al and 1 Rh (×2)"}, "along_the_path": {"before": {"eV_against_the_top_on_the_structures_mesh": -1.09, "parting_C4–C5_Å": 1.38, "bonded": "C to 1 Al and 2 Rh; C to 1 Al; C to 1 Rh; C to 1 Al and 1 Rh; C to 2 Al and 1 Rh"}, "top": {"eV_against_the_top_on_the_structures_mesh": 0.0, "parting_C4–C5_Å": 1.93, "bonded": "C to 1 Al and 2 Rh; C to 1 Al; C to 1 Al and 1 Rh; C to 2 Al and 1 Rh (×2)"}, "after": {"eV_against_the_top_on_the_structures_mesh": -1.01, "parting_C4–C5_Å": 3.07, "bonded": "C to 1 Al and 2 Rh; C to 1 Al and 1 Rh (×2); C to 2 Al and 1 Rh (×2)"}}, "at_the_top": {"bonds_to_the_slab_Å": {"C1–Rh(s)": [2.0, 2.27], "C1–Al(s)": [2.22], "C2–Al(s)": [2.38], "C4–Rh(s)": [2.1], "C4–Al(s)": [2.29], "C5–Rh(s)": [2.1], "C5–Al(s)": [2.15, 2.45], "C6–Rh(s)": [2.03], "C6–Al(s)": [2.1, 2.12]}, "own_bonds_Å": {"C1–C2": 1.3, "C2–C3": 1.33, "C3–C4": 1.29, "C4–C5": 1.93, "C5–C6": 1.33}, "bader_charge_e": -2.56, "bader_charges_e": {"C1": -0.44, "C2": -0.34, "C3": -0.18, "C4": -0.26, "C5": -0.45, "C6": -0.89}, "work_function_eV": {"clean": 5.05, "with_it": 5.2}, "d_band_centre_of_the_bonded_atoms_when_clean_eV": -1.61, "largest_move_of_a_slab_atom_Å": 0.26, "wavenumbers_cm-1": "515i 123 192 213 218 291 333 351 388 398 412 433 476 513 1018 1398 1634 1775", "structure_Å": "C1 0.00 0.00 1.35; C2 -1.12 -0.27 1.95; C3 -2.44 -0.35 2.14; C4 -3.61 -0.44 1.61; C5 -4.33 -2.20 1.32; C6 -3.47 -3.20 1.15; Al(s) -1.42 0.91 -0.09; Rh(s) 1.23 0.67 -0.08; Rh(s) -0.35 -1.67 -0.15; Al(s) -2.92 -1.65 -0.20; Rh(s) -4.08 0.71 -0.09; Al(s) -4.92 -4.18 -0.01; Rh(s) -5.74 -1.63 -0.14; Rh(s) -2.17 -4.16 -0.09"}}, "run_times": ["a search for a fragment's poses with the learned potential PET-MAD (70 atoms): 290 s on 16 vCPUs (Intel Xeon).", "a search for a step's saddles with the learned potential PET-MAD (70 atoms): 565 s on 16 vCPUs (AMD EPYC).", "rev-vdW-DF2 search for a saddle and its ends in our DFT code, with the learned potential PET-MAD choosing the steps, 2 runs (70 atoms): 284 to 468 s each on 16 vCPUs (AMD EPYC).", "rev-vdW-DF2 relaxation of a slab in our DFT code (64 atoms): 21 s on 16 vCPUs (AMD EPYC).", "rev-vdW-DF2 single point on a slab in our DFT code, with a search for lower electronic states, 3 runs (64 to 70 atoms): 12 to 328 s each on 16 vCPUs (AMD EPYC, Intel Xeon).", "r²SCAN+rVV10 single point on a slab in our DFT code, with a search for lower electronic states, 2 runs (64 to 70 atoms): 55 to 82 s each on 16 vCPUs (AMD EPYC).", "optB88-vdW single point on a slab in our DFT code, with a search for lower electronic states, 2 runs (64 to 70 atoms): 19 to 37 s each on 16 vCPUs (AMD EPYC).", "RPBE single point on a slab in our DFT code, with a search for lower electronic states, 2 runs (64 to 70 atoms): 16 to 43 s each on 16 vCPUs (AMD EPYC, Intel Xeon).", "searches for saddles and their ends with a learned potential, and not DFT (70 atoms): 21 s on one shared H100.", "rev-vdW-DF2 force constants of an adsorbate by finite differences in our DFT code (70 atoms): 305 s on 16 vCPUs (AMD EPYC)."]}